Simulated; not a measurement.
{"formula": "LaCoNiSi2", "space_group": "I-4m2", "property": "magnetic moments under pressure", "method": {"name": "r²SCAN, from cells of slightly less and more volume with the shape and atoms relaxed, at 0 K", "program": "dft", "known_error": "In our tests of r²SCAN on three strongly magnetic metals, the net moment's fall with pressure was within 12% of the measured one in two of them, but three times too small in YFe₂, and in 29 crystals whose d ln m/d ln V was 1 or more, another meta-GGA found no magnetic order in half, and typically differed by a factor of two in the rest."}, "notes": ["The remaining notes are on the crystal's structure and ground state.", "r²SCAN can give a metal moments that are too large, or that the real one lacks, and can choose the wrong order."], "structure": {"cell": {"a": 4.078, "c": 9.798}, "sites": [["La", "2a", 0, 0, 0], ["Co", "2c", 0, 0.5, 0.25], ["Ni", "2d", 0, 0.5, 0.75], ["Si", "4e", 0, 0, 0.3646]], "relaxed_in": "r²SCAN", "starting_structure": "a calculated one from the Alexandria database"}, "values": {"log_moment_slope_with_log_volume": 0.72, "hydrostatic_bulk_modulus_GPa": 120}, "ground_state": {"method": "r²SCAN", "program": "dft", "energy_above_hull_meV_per_atom": 0, "magnetic_order": "ferromagnetic"}, "notes_on_the_results": {"notes": ["With 2% less and more volume (steps of 0.02 in ln V), and the shape and atoms relaxed, in the same magnetic order, the pressure changes by +2.51 and −2.27 GPa, which is a bulk modulus of 120 GPa. Each 1% of volume changes a by 0.28% and c by 0.44%.", "The integral of the spin density's size, which is 0.38 μB per atom, changes by −1.48% when squeezed and by +1.38% when stretched, so d ln m/d ln V is 0.72. The net moment changes by −0.021 and +0.019 μB per formula unit."]}, "run_times": {"this_property": ["r²SCAN relaxation in a fixed cell, 7 runs (5 atoms, 1,125 k-points, spin-polarised): from 11 s (1 step) to 18 s (3 steps) on 16 vCPUs (AMD EPYC), summing to 1.8 min."]}}